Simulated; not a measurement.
{"film": "amorphous InGaZnO₄ (cooled at 3 K/ps)", "defect": "an oxygen vacancy", "method": "Plane-wave PAW DFT in VASP 6.6.1, with the potentials In_d, Ga_d_GW, Zn, O and H, at 450 eV, in a periodic amorphous cell of about 72 metal atoms, made self-consistent at the one k-point (¼, ¼, ¼). Each run begins with a rough one in PBEsol, which in a charged cell gives a BRMIX warning, as it starts from neutral atoms. Every run is a single point at a structure that r²SCAN relaxed in our DFT code, in a cell that a learned potential had quenched. A defect's structure is a minimum from a search about one site. It needn't be the lowest there, nor its charge the stable one. The cell has one defect for about 100 O, and a uniform background cancels any charge. Its O are matched to the perfect film's by the least movement, which also names any vacant site, and a distance from the defect is from the nearest of that site and its H. The O K edge is the absorption of X-rays by one O's 1s electron, in the dipole approximation, as the mean of three polarisations. The cell is made self-consistent, without spin, with a whole 1s electron or half of one taken from that O and from the cell, in the meta-GGA r²SCAN or LAK. With that density held, the empty levels are found at four special k-points. A line's energy is its level, plus the cost in total energy of the whole hole in the same functional, plus one constant for each method, which puts crystalline ZnO's highest peak at 537.6 eV, the median of seven published spectra, which span 1.1 eV. Lines are Gaussians, 1 eV wide at half height, and there are no vibrations or excitations of a second electron. Everything is for 528 to 548 eV. The edge is where the cross-section first reaches 0.25 Mb, the mean energy is weighted by it, and a peak is a maximum that stands out by 3% of the highest. An initial-state shift is the depth of r²SCAN's 1s level with no hole, less the mean in the perfect cell. For that, the levels of the half of the atoms that lie furthest from the defect are aligned with the perfect cell's. The O is the hydroxyl's, or at a vacancy the one within 4 Å whose level the vacancy changes most, up or down. It's compared with the O at the same site of the perfect film. A film's spectrum would be the mean over all its O. In, Ga and Zn count as bonded to O within 2.65, 2.35 and 2.5 Å, and to H within 2.45, 2.2 and 2.25, and H to O within 1.3.", "film's_making": "The film is modelled by 8 cubic, periodic and stoichiometric cells of 168 atoms, with no surface and no hydrogen of their own. A learned potential cooled each from a melt, at 3 K/ps from 1,900 to 700 K, at no pressure. r²SCAN relaxed the cells to zero pressure, though a cube keeps a shear stress of about 1 GPa, and aged them: it put a vacancy (neutral, and +2) or a proton at each O, or a hydride beside each metal atom, relaxed, undid that and relaxed again, and kept any form that was over 0.04 eV lower with no O–O or metal–metal bond. A wider search can still find lower ones. A sputtered or ALD film isn't made so, and its structure may differ.", "known_errors": "At three sites in r²SCAN with a whole hole, a 3×3×3 mesh in place of the four k-points changed the cross-section by 1% on average, and moved the edge and peaks by at most 0.1 eV, though a faint peak can come or go. No larger cell was tried, and no second code has repeated a spectrum.", "lab_check": "Six measured peaks of crystalline β-Ga₂O₃, In₂O₃ and Mg(OH)₂ were compared with our nearest ones. On the scale that we had fixed beforehand, from the highest peaks of ZnO and MgO, r²SCAN's with a whole hole were 1.0 eV off on average, or 30% of the peaks' spacing, which misses our bar of 15%. That matched different peaks of MgO, so after seeing the spectra we set the scale here on ZnO alone. On it the miss is 0.5 eV (15%) with a whole hole in either functional, which is no fresh test. Half a hole does as well on the oxides, but gives no separate first peak in the hydroxide. The heights weren't checked, and we found no measured spectrum of a film like these or of a defect.", "series": "O K edges: oxygen vacancies in amorphous InGaZnO₄ (cooled at 3 K/ps)", "cell": {"name": "cell 2, site 92", "atoms_with_no_defect": "In24 Ga24 Zn24 O96", "side_Å": 12.95, "film's_density_g/cm³": 5.88}, "charge": "0", "metals_about_the_vacant_site_in_the_perfect_film": "In2Zn", "atoms_within_4_Å_of_the_defect_or_described_below,_by_their_numbers_in_this_cell,_xyz_in_Å": "the vacant site: 0.00 0.00 0.00; In 23: -0.05 -1.26 -1.26; In 0: -1.08 -0.62 1.44; Zn 56: -0.15 2.03 0.08; O 147: 0.74 1.04 -1.60; O 83: 0.20 1.57 1.95; Ga 25: 2.43 1.43 -0.94; O 87: -2.63 0.94 1.15; O 115: 0.40 -1.07 2.93; O 86: 1.97 -1.74 -1.73; O 107: 3.19 0.11 0.24; O 142: -2.82 -1.67 0.53; O 139: -1.72 2.73 -0.79; Zn 48: 1.49 0.53 2.96; O 72: 1.73 2.98 -0.06; Ga 45: 3.03 -1.74 -0.27; O 96: -1.00 -1.60 -3.05; Ga 44: -3.67 -0.10 -0.04; O 155: -0.92 -3.54 -0.66; O 85: -3.46 -0.30 -1.84", "O": "atom 142", "is": "the most changed O within 4 Å", "neighbours_(and_how_many_O_each_metal_has)": "Ga at 1.83 Å (4 O), Ga at 1.87 Å (5 O), In at 2.22 Å (5 O)", "from_the_defect_Å": 3.32, "in_the_perfect_film": "Ga at 1.84 Å (4 O), Ga at 1.85 Å (4 O), In at 2.15 Å (6 O)", "moved_from_there_Å": 0.41, "initial-state_shift_in_r²SCAN_eV": -0.58, "of_which_the_change_from_the_perfect_film_eV": -0.51, "absorption_in_the_perfect_film": {"cross-section_in_Mb_at_every_0.5_eV_from_528_eV": {"r²SCAN, whole hole": "0.00 0.00 0.00 0.00 0.00 0.00 0.01 0.04 0.11 0.26 0.52 0.84 0.88 0.77 0.75 0.77 0.82 0.83 0.81 0.76 0.77 0.90 0.99 0.90 0.73 0.61 0.55 0.51 0.46 0.42 0.37 0.32 0.29 0.26 0.26 0.30 0.33 0.37 0.41 0.41 0.39", "r²SCAN, half a hole": "0.00 0.00 0.00 0.00 0.00 0.01 0.03 0.07 0.14 0.27 0.50 0.69 0.73 0.75 0.74 0.77 0.82 0.83 0.84 0.79 0.81 0.99 1.21 1.21 1.05 0.88 0.77 0.69 0.64 0.56 0.48 0.41 0.34 0.31 0.33 0.36 0.40 0.46 0.48 0.46 0.45", "LAK, whole hole": "0.00 0.00 0.00 0.00 0.00 0.00 0.01 0.04 0.12 0.28 0.57 0.87 0.85 0.73 0.73 0.75 0.80 0.79 0.77 0.73 0.73 0.83 0.91 0.86 0.72 0.61 0.54 0.50 0.46 0.42 0.37 0.32 0.29 0.26 0.26 0.28 0.31 0.36 0.41 0.41 0.38"}, "peaks_in_eV_(and_Mb)": {"r²SCAN, whole hole": "533.8 (0.90), 536.3 (0.83), 539.0 (0.99)", "r²SCAN, half a hole": "536.8 (0.84), 539.2 (1.24), 546.8 (0.49)", "LAK, whole hole": "533.7 (0.90), 536.2 (0.80), 539.1 (0.92), 547.2 (0.41)"}, "edge_eV": {"r²SCAN, whole hole": 532.48, "r²SCAN, half a hole": 532.44, "LAK, whole hole": 532.42}, "mean_energy_eV": {"r²SCAN, whole hole": 538.88, "r²SCAN, half a hole": 539.28, "LAK, whole hole": 538.86}}, "absorption_with_the_defect": {"cross-section_in_Mb_at_every_0.5_eV_from_528_eV": {"r²SCAN, whole hole": "0.00 0.00 0.00 0.00 0.01 0.04 0.09 0.19 0.30 0.39 0.49 0.55 0.62 0.69 0.79 0.80 0.68 0.58 0.57 0.72 0.95 1.03 0.92 0.76 0.70 0.68 0.63 0.57 0.52 0.46 0.40 0.36 0.35 0.37 0.42 0.48 0.48 0.43 0.35 0.30 0.30", "r²SCAN, half a hole": "0.00 0.00 0.00 0.02 0.05 0.09 0.17 0.25 0.33 0.41 0.47 0.53 0.58 0.67 0.78 0.78 0.69 0.59 0.60 0.76 0.93 1.06 1.05 1.00 1.00 0.95 0.83 0.75 0.68 0.59 0.49 0.44 0.44 0.46 0.53 0.58 0.57 0.49 0.39 0.36 0.37", "LAK, whole hole": "0.00 0.00 0.00 0.00 0.01 0.04 0.10 0.20 0.30 0.40 0.49 0.55 0.61 0.67 0.75 0.76 0.66 0.57 0.56 0.70 0.89 0.95 0.87 0.74 0.68 0.66 0.63 0.57 0.51 0.46 0.40 0.36 0.35 0.36 0.41 0.47 0.46 0.41 0.34 0.30 0.30"}, "peaks_in_eV_(and_Mb)": {"r²SCAN, whole hole": "535.3 (0.82), 538.4 (1.03), 545.7 (0.48)", "r²SCAN, half a hole": "535.2 (0.80), 538.7 (1.07), 545.7 (0.58)", "LAK, whole hole": "535.3 (0.77), 538.4 (0.95), 545.7 (0.47)"}, "edge_eV": {"r²SCAN, whole hole": 531.77, "r²SCAN, half a hole": 531.53, "LAK, whole hole": 531.76}, "mean_energy_eV": {"r²SCAN, whole hole": 539.08, "r²SCAN, half a hole": 539.35, "LAK, whole hole": 539.07}}, "change_from_the_perfect_film_eV": {"edge": {"r²SCAN, whole hole": -0.72, "r²SCAN, half a hole": -0.92, "LAK, whole hole": -0.65}, "mean energy": {"r²SCAN, whole hole": 0.19, "r²SCAN, half a hole": 0.07, "LAK, whole hole": 0.21}}, "run_times": ["r²SCAN ground state, with core levels and field gradients, in VASP, 2 runs (167 to 168 atoms): 473 to 777 s each on 16 vCPUs (AMD EPYC).", "r²SCAN single point with a core hole, and its absorption at that density, in VASP, 2 runs (167 to 168 atoms): 1,829 to 3,130 s each on 16 vCPUs (AMD EPYC).", "r²SCAN single point with half a core hole, and its absorption at that density, in VASP, 2 runs (167 to 168 atoms): 2,687 to 3,666 s each on 16 vCPUs (AMD EPYC, Intel Xeon).", "LAK single point with a core hole, and its absorption at that density, in VASP, 2 runs (167 to 168 atoms): 2,171 to 2,179 s each on 16 vCPUs (AMD EPYC).", "LAK ground state, with core levels and field gradients, in VASP, 2 runs (167 to 168 atoms): 933 to 940 s each on 16 vCPUs (AMD EPYC)."]}